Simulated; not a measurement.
{"material": "CrB₂ on Ge(001)", "family": "metallic compounds on silicon and germanium", "design": {"semiconductor": "Ge", "face": "(001)", "contact": "CrB2"}, "method": "Our DFT code. The contact is strained by up to 7% to fit the semiconductor's face, in up to eight orientations. For each, the learned potential PET-MAD searches where the two crystals end and how their outer atoms lie. Cells are ranked by its interface energy plus its energy for straining 1 nm of the contact. The lowest four, of those within 0.4 J/m² of the lowest, are relaxed in r²SCAN with PAW at 480 eV. Each alternates semiconductor and contact, with no vacuum and two interfaces, which are searched separately. Unless the face is polar, its barrier is the mean of the two. The electrostatic potential in the semiconductor's middle places the bulk's HSE06 band edges against r²SCAN's Fermi level, and the result is the mean over the cells. A cell's k-mesh is shifted to leave out the zone's centre and its other high-symmetry points, so that r²SCAN's narrow gap holds the Fermi level back less. VASP supplied the edges' small steps from the k-mesh to the true extrema, and the valence edge's rise by spin–orbit coupling.", "check_against_measurements": {"summary": "This method failed its comparison with measurements on such contacts. Against published barriers of 12 compound contacts on Si and Ge, half of them sputtered nitrides and most with one reading, it was 0.30 eV off (root mean square). The difference between two contacts was 0.36 eV off, which is worse than the 0.26 eV of predicting none, and had the right sign in only 7 of 18 pairs that differ by 0.2 eV or more. Three of the nitrides, including the worst miss, had an amorphous layer at the interface, which the calculation lacks, but it fails without them too. SiGe and interface energies are unchecked. So these values are this method's, and aren't known to be a real contact's.", "properties": {}}, "known_limit": "In the comparison with measurements, six of the seven contacts on Ge whose electron barriers were calculated under 0.35 eV measure 0.49 to 0.60 eV. So a low calculated electron barrier on Ge, or a high one for holes, is probably not a real contact's.", "no_result": "4 of its 4 cells gave no result, as their electrons didn't reach self-consistency, their distances or energies were impossible, or their runs were lost.", "run_times": ["structure search with the learned potential PET-MAD, 7 runs (132 to 298 atoms): 667 to 2,042 s each on 16 vCPUs (AMD EPYC)."]}